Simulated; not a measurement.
{"material": "amorphous B₀.₈Nb₀.₂O₁.₇ on Si", "family": "amorphous insulators on silicon, germanium and other cubic channels", "design": {"channel": "Si", "host": "B", "guest": "Nb", "share": 0.2, "nitrogen": 0}, "what": "one cell of amorphous B₀.₈Nb₀.₂O₁.₇", "formula": "Nb9B35O75", "method": "Quenched from the melt with the learned potential PET-MAD, which also gave the vibrations, and relaxed with its cell in r²SCAN (our DFT code). The gap with vibrations is from one snapshot, so its difference from the gap at rest is noisy. A gap is at Γ. It passes over one filled level for every 20 anions, and up to as many empty ones that are spread over fewer than ten atoms. The optical permittivity is from r²SCAN in VASP.", "check_against_measurements": {"summary": "This method failed its check, against internal photoemission from one group on 12 channels and photoemission from seven groups on silicon. Between channels, a change in the insulator's conduction edge over the channel's valence edge was 0.68 eV off (root mean square), where 0.5 was allowed and predicting no change gives 0.70. A change of insulator was 0.69 eV off for electrons, against 0.64, and 0.87 for holes, against 0.92. Without silica, both were about twice as far off as predicting no change. Against internal photoemission, the conduction edges of insulators other than silica lay 0.5 eV too low on silicon, on average, and 0.5 eV too high on germanium. Barriers for holes were 0.7 eV too high on average, and Al₂O₃'s and HfO₂'s on silicon 0.9 to 2.3 eV too high. Nine of the alloy channels weren't compared, SiGe among them. The channel's gap, which the barrier for electrons subtracts, is unchecked, as are the density, the permittivity and the bonds.", "properties": {}}, "caveats": ["By our own rule, a cell is partly crystallised if its cations' strongest Bragg peak is over half a perfect crystal's. Glassy ones have 0.15 to 0.4 of it, and some lie between.", "The hybrid's gaps of these glasses can miss those of real films by about 2 eV either way. Silica's is 9.9 eV against a measured 8.9 (Afanas'ev and Stesmans, 2000)."], "quench_ps": 13.8, "partly_crystallised": false, "density_g_cm3": 1.917, "optical_permittivity_zz": 2.202, "gap_ev": {"r2scan": 4.109, "hse06": 5.231, "dielectric_dependent_pbe0": 8.037, "dielectric_dependent_pbe0_with_vibrations": 7.691}, "cations": {"B": {"anions_around": 2.971, "median_bond_angstrom": 1.366}, "Nb": {"anions_around": 5.0, "median_bond_angstrom": 1.92}}, "largest_force_left_ev_angstrom": 0.261, "structure_from_learned_potential": {"lattice_angstrom": [[12.372, 0.0, 0.0], [0.0, 12.372, 0.0], [0.0, 0.0, 12.372]], "sites_fractional": [["O", 0.6146, 0.4046, 0.3768], ["B", 0.0254, 0.174, 0.8401], ["Nb", 0.5993, 0.8049, 0.2977], ["B", 0.8886, 0.5336, 0.6208], ["Nb", 0.9457, 0.0874, 0.0593], ["O", 0.3848, 0.404, 0.772], ["O", 0.8143, 0.9824, 0.4342], ["O", 0.77, 0.2649, 0.8989], ["O", 0.9629, 0.5817, 0.6869], ["B", 0.3048, 0.5938, 0.1552], ["O", 0.6304, 0.5476, 0.5019], ["B", 0.5807, 0.3007, 0.3584], ["O", 0.9854, 0.9464, 0.1045], ["O", 0.6515, 0.2265, 0.319], ["B", 0.0658, 0.5383, 0.6966], ["B", 0.4848, 0.5621, 0.947], ["O", 0.4631, 0.0977, 0.4567], ["B", 0.1023, 0.8143, 0.6681], ["O", 0.2089, 0.1023, 0.6256], ["B", 0.2907, 0.0568, 0.3124], ["O", 0.4447, 0.8831, 0.5914], ["O", 0.0353, 0.4143, 0.1262], ["O", 0.5521, 0.2286, 0.953], ["O", 0.0953, 0.4243, 0.9302], ["O", 0.7605, 0.2158, 0.6153], ["O", 0.2839, 0.4291, 0.4138], ["B", 0.1827, 0.0992, 0.7337], ["O", 0.0308, 0.9535, 0.2897], ["Nb", 0.8023, 0.2201, 0.2762], ["O", 0.9648, 0.7706, 0.4062], ["O", 0.0889, 0.0854, 0.4085], ["O", 0.3636, 0.4215, 0.5871], ["B", 0.5068, 0.6297, 0.1393], ["O", 0.0525, 0.7982, 0.5722], ["O", 0.3047, 0.7808, 0.0051], ["O", 0.2672, 0.6015, 0.0508], ["O", 0.1875, 0.8851, 0.6682], ["O", 0.2059, 0.2608, 0.4727], ["B", 0.9605, 0.7866, 0.5146], ["Nb", 0.4527, 0.9413, 0.4515], ["O", 0.2866, 0.8439, 0.8269], ["O", 0.3564, 0.9605, 0.9589], ["Nb", 0.1015, 0.1633, 0.5367], ["B", 0.1048, 0.0286, 0.3148], ["B", 0.2358, 0.917, 0.7628], ["O", 0.8472, 0.1929, 0.4156], ["B", 0.4428, 0.2146, 0.9661], ["B", 0.4059, 0.3856, 0.8778], ["Nb", 0.1298, 0.5483, 0.3446], ["O", 0.4701, 0.6316, 0.8634], ["O", 0.0157, 0.286, 0.5633], ["O", 0.4602, 0.8107, 0.3596], ["O", 0.6276, 0.0623, 0.0742], ["B", 0.706, 0.5026, 0.5684], ["O", 0.5788, 0.6848, 0.2037], ["O", 0.3524, 0.1485, 0.3068], ["B", 0.1257, 0.682, 0.814], ["B", 0.5191, 0.81, 0.6368], ["O", 0.4658, 0.9693, 0.1147], ["O", 0.4757, 0.2732, 0.3793], ["O", 0.8575, 0.105, 0.2033], ["O", 0.9204, 0.4476, 0.5572], ["B", 0.9791, 0.3213, 0.1595], ["B", 0.1982, 0.358, 0.4244], ["O", 0.2249, 0.0215, 0.7973], ["B", 0.8418, 0.2844, 0.819], ["B", 0.9957, 0.8955, 0.2031], ["O", 0.7256, 0.2662, 0.1239], ["O", 0.4098, 0.6033, 0.1848], ["O", 0.8096, 0.354, 0.7381], ["O", 0.9706, 0.7895, 0.2146], ["O", 0.6297, 0.9158, 0.1965], ["O", 0.0022, 0.62, 0.2943], ["Nb", 0.8287, 0.0954, 0.5428], ["O", 0.0004, 0.2282, 0.1053], ["B", 0.4315, 0.1718, 0.3819], ["B", 0.243, 0.689, 0.9886], ["O", 0.0749, 0.7675, 0.7655], ["O", 0.4036, 0.1299, 0.0246], ["O", 0.1427, 0.5886, 0.7563], ["O", 0.8607, 0.7989, 0.5613], ["O", 0.7846, 0.5673, 0.6129], ["B", 0.3965, 0.4666, 0.6824], ["O", 0.2307, 0.5741, 0.233], ["B", 0.371, 0.4501, 0.4807], ["B", 0.9778, 0.727, 0.3072], ["O", 0.7138, 0.7709, 0.3841], ["B", 0.0108, 0.3919, 0.5886], ["O", 0.1045, 0.3961, 0.3795], ["B", 0.7569, 0.3212, 0.6464], ["O", 0.1611, 0.6188, 0.4594], ["O", 0.3748, 0.2873, 0.9198], ["O", 0.3179, 0.9717, 0.3766], ["O", 0.6015, 0.9381, 0.4195], ["B", 0.4089, 0.0206, 0.0334], ["O", 0.9428, 0.2419, 0.8148], ["O", 0.09, 0.441, 0.6482], ["B", 0.3173, 0.8623, 0.9321], ["O", 0.9693, 0.0819, 0.5911], ["O", 0.108, 0.1737, 0.7652], ["O", 0.5347, 0.6045, 0.0367], ["O", 0.1951, 0.0502, 0.2546], ["Nb", 0.7364, 0.8745, 0.5148], ["O", 0.4576, 0.4999, 0.4362], ["O", 0.1594, 0.6864, 0.9184], ["B", 0.4647, 0.6468, 0.7545], ["O", 0.8177, 0.0835, 0.991], ["O", 0.4568, 0.4558, 0.947], ["B", 0.566, 0.483, 0.4391], ["O", 0.0273, 0.1074, 0.9279], ["O", 0.6216, 0.8068, 0.6], ["O", 0.4386, 0.569, 0.6805], ["B", 0.0696, 0.42, 0.0251], ["O", 0.484, 0.7489, 0.7201], ["Nb", 0.6904, 0.1888, 0.0081], ["B", 0.5752, 0.9843, 0.1287], ["O", 0.6967, 0.394, 0.5889], ["O", 0.7399, 0.9939, 0.6182], ["O", 0.9056, 0.3311, 0.2398]]}, "structure_after_r2scan": {"lattice_angstrom": [[13.274, -0.856, -0.154], [-0.856, 12.456, 0.338], [-0.154, 0.338, 12.714]], "sites_fractional": [["O", 0.6151, 0.3727, 0.401], ["B", 0.0048, 0.2196, 0.8884], ["Nb", 0.6084, 0.8058, 0.2731], ["B", 0.8898, 0.5047, 0.6087], ["Nb", 0.9227, 0.1247, 0.0878], ["O", 0.3921, 0.3925, 0.7782], ["O", 0.8348, 0.9763, 0.4167], ["O", 0.7533, 0.2748, 0.8749], ["O", 0.968, 0.5488, 0.6713], ["B", 0.3075, 0.6023, 0.1239], ["O", 0.6296, 0.489, 0.5427], ["B", 0.5722, 0.2789, 0.3574], ["O", 0.949, 0.9805, 0.122], ["O", 0.6275, 0.2302, 0.2901], ["B", 0.0596, 0.5084, 0.6708], ["B", 0.4823, 0.5634, 0.9465], ["O", 0.5002, 0.0556, 0.4301], ["B", 0.0765, 0.8029, 0.6863], ["O", 0.1481, 0.1549, 0.6626], ["B", 0.2927, 0.9909, 0.3745], ["O", 0.4995, 0.8359, 0.5729], ["O", 0.0023, 0.4571, 0.1576], ["O", 0.5586, 0.249, 0.9633], ["O", 0.0607, 0.5439, 0.9812], ["O", 0.7767, 0.1769, 0.6267], ["O", 0.3022, 0.4497, 0.4296], ["B", 0.1118, 0.1392, 0.7639], ["O", 0.0408, 0.0239, 0.2746], ["Nb", 0.7724, 0.2286, 0.2755], ["O", 0.0071, 0.8148, 0.4068], ["O", 0.1163, 0.087, 0.4325], ["O", 0.3758, 0.4121, 0.5969], ["B", 0.4956, 0.6294, 0.1345], ["O", 0.0447, 0.7814, 0.5861], ["O", 0.2907, 0.7879, 0.9783], ["O", 0.2984, 0.6052, 0.0162], ["O", 0.0861, 0.9089, 0.7146], ["O", 0.1838, 0.2966, 0.4774], ["B", 0.9756, 0.7935, 0.5081], ["Nb", 0.4853, 0.8994, 0.438], ["O", 0.2026, 0.8873, 0.8539], ["O", 0.3236, 0.98, 0.9657], ["Nb", 0.0862, 0.1826, 0.5317], ["B", 0.1175, 0.025, 0.3478], ["B", 0.1424, 0.9504, 0.7987], ["O", 0.7889, 0.1807, 0.4139], ["B", 0.4568, 0.2165, 0.9756], ["B", 0.4122, 0.3779, 0.8826], ["Nb", 0.1623, 0.5964, 0.3174], ["O", 0.4853, 0.6304, 0.8588], ["O", 0.9889, 0.284, 0.5046], ["O", 0.4759, 0.7957, 0.331], ["O", 0.6229, 0.0618, 0.0403], ["B", 0.7124, 0.4519, 0.5904], ["O", 0.5707, 0.6795, 0.1982], ["O", 0.3379, 0.0968, 0.3671], ["B", 0.158, 0.6434, 0.7796], ["B", 0.5717, 0.7717, 0.6139], ["O", 0.468, 0.9477, 0.074], ["O", 0.4745, 0.2358, 0.3814], ["O", 0.8242, 0.1217, 0.2131], ["O", 0.9077, 0.4365, 0.5309], ["B", 0.9522, 0.3533, 0.1861], ["B", 0.2051, 0.3987, 0.4333], ["O", 0.134, 0.0531, 0.8255], ["B", 0.8471, 0.2953, 0.8305], ["B", 0.0013, 0.9451, 0.2079], ["O", 0.729, 0.2745, 0.1119], ["O", 0.3998, 0.6075, 0.174], ["O", 0.8524, 0.3212, 0.7245], ["O", 0.0123, 0.8386, 0.2221], ["O", 0.6204, 0.9127, 0.1626], ["O", 0.0477, 0.6737, 0.3028], ["Nb", 0.8236, 0.0809, 0.5294], ["O", 0.9783, 0.2664, 0.1408], ["B", 0.4382, 0.1286, 0.3926], ["B", 0.2707, 0.6835, 0.9461], ["O", 0.1019, 0.7248, 0.7555], ["O", 0.4265, 0.1249, 0.0365], ["O", 0.1416, 0.5484, 0.7286], ["O", 0.8737, 0.7852, 0.5265], ["O", 0.7929, 0.525, 0.6197], ["B", 0.4067, 0.4576, 0.689], ["O", 0.2219, 0.5897, 0.183], ["B", 0.3862, 0.442, 0.4922], ["B", 0.0232, 0.7755, 0.3123], ["O", 0.7269, 0.7699, 0.3428], ["B", 0.9902, 0.3817, 0.5459], ["O", 0.1316, 0.4525, 0.3844], ["B", 0.7777, 0.2803, 0.6531], ["O", 0.2454, 0.6721, 0.3954], ["O", 0.3887, 0.2748, 0.9267], ["O", 0.3432, 0.9105, 0.4152], ["O", 0.626, 0.9142, 0.3928], ["B", 0.4064, 0.0166, 0.0249], ["O", 0.9327, 0.2893, 0.892], ["O", 0.0695, 0.422, 0.6107], ["B", 0.2727, 0.8853, 0.933], ["O", 0.9599, 0.0862, 0.5701], ["O", 0.0544, 0.2138, 0.7959], ["O", 0.521, 0.6088, 0.0366], ["O", 0.1956, 0.967, 0.3363], ["Nb", 0.7596, 0.8496, 0.4729], ["O", 0.4765, 0.4617, 0.4432], ["O", 0.2381, 0.6544, 0.8486], ["B", 0.4956, 0.6368, 0.7526], ["O", 0.8144, 0.1188, 0.0019], ["O", 0.4525, 0.4546, 0.9495], ["B", 0.5724, 0.4393, 0.4645], ["O", 0.0206, 0.1569, 0.9762], ["O", 0.6538, 0.7619, 0.5576], ["O", 0.451, 0.5629, 0.6844], ["B", 0.0338, 0.4993, 0.0654], ["O", 0.5544, 0.7253, 0.712], ["Nb", 0.688, 0.2038, 0.9983], ["B", 0.5704, 0.9758, 0.0918], ["O", 0.7087, 0.3425, 0.6095], ["O", 0.7444, 0.959, 0.5838], ["O", 0.8784, 0.3478, 0.2597]]}, "run_times": ["r²SCAN and HSE06 on the channel's crystal in our DFT code (8 atoms): 26 s on 16 vCPUs (Intel Xeon).", "melt, quench and vibrations of the glass with PET-MAD, 6 runs (119 atoms): 2,079 to 3,097 s each on 4 vCPUs (AMD EPYC, Intel Xeon).", "r²SCAN relaxation of the glass in our DFT code, 6 runs (119 atoms): 499 to 1,182 s each on 16 vCPUs (AMD EPYC, Intel Xeon).", "levels of the glass in our DFT code, once with HSE06 and twice with dielectric-dependent PBE0, 6 runs (119 atoms): 272 to 757 s each on 16 vCPUs (AMD EPYC, Intel Xeon).", "melt and quench of the insulator on the channel with PET-MAD, 10 runs (239 atoms): 668 to 5,794 s each on 16 vCPUs (AMD EPYC, Intel Xeon).", "r²SCAN relaxation of the stack in our DFT code, 10 runs (239 atoms): 198 to 500 s each on 16 vCPUs (AMD EPYC, Intel Xeon)."]}